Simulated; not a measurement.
{"formula": "BaIrO3", "space_group": "Cmcm", "property": "plasma frequency and Fermi velocity", "method": {"name": "r²SCAN", "program": "The DFT code and BoltzTraP2 26.3.1", "known_error": "In our tests on 28 metals, its plasma frequencies missed the measured ones by 13% in the median and were mostly too high, most of all in the magnets Fe and FeSn, at 1.7 and 2.6 times the measured."}, "notes": ["BoltzTraP2 interpolated the bands from 408 irreducible k-points. The sums over the Fermi surface are at 300 K, without spin–orbit coupling. The plasma frequency is Drude's, unscreened. All electrons are taken to have one mean free path λ, which isn't calculated. Correlations that make electrons heavier are left out.", "These are the figures of the magnetic order that is given, and can change much with that order.", "The remaining notes are on the crystal's structure and ground state.", "Without a U, r²SCAN can turn an insulating oxide or halide with moments into a metal.", "r²SCAN can give a metal moments that are too large, or that the real one lacks, and can choose the wrong order."], "caution": "Some of these results are doubtful; see the notes after them.", "structure": {"cell": {"a": 3.29, "b": 10.733, "c": 7.642}, "sites": [["Ba", "4c", 0, 0.2482, 0.25], ["Ir", "4a", 0, 0, 0], ["O", "4c", 0, 0.9455, 0.25], ["O", "8f", 0, 0.3879, 0.5402]], "relaxed_in": "r²SCAN", "starting_structure": "a calculated one from the Alexandria database"}, "values": {"plasma_frequency_eV": 1.38, "rms_fermi_velocity_1e5_m_per_s": 1.74, "resistivity_times_mean_free_path_1e-16_ohm_m2": 49.2, "lowest_plasma_frequency_eV": 0.14, "highest_plasma_frequency_eV": 2.05, "resistivity_times_mean_free_path_along_best_axis_1e-16_ohm_m2": 22.0, "resistivity_times_mean_free_path_along_worst_axis_1e-16_ohm_m2": null}, "ground_state": {"method": "r²SCAN", "program": "dft", "energy_above_hull_meV_per_atom": 76, "magnetic_order": "antiferromagnetic", "kind_of_order_is_decided_in_this_method": false}, "notes_on_the_results": {"notes": ["The plasma frequency is 2.05 eV along a, 1.23 along c and 0.14 along b, with a root mean square of 1.38. On their own k-mesh, these sums have 0.32 states per eV and atom at the Fermi level.", "The resistivity times λ is 22.0 × 10⁻¹⁶ Ω m² along a, 65.5 along c and 3400 along b, with a harmonic mean of 49.2. A product of over 999 isn't given as a value, since it is only rough, and the k-mesh's noise can make it far too low.", "A plasma frequency under 0.2 eV may be mostly the k-mesh's noise.", "The remaining notes are on the crystal's structure and ground state.", "The crystal lies 76 meV per atom above another structure of this formula, one from our own calculations in space group Pnma.", "Another structure of this formula, a measured one (COD 4124001) in space group C2/m, lies 65 meV per atom below the crystal.", "The magnetic order is undecided, since the lowest states are too close to rank with confidence.", "The moments vanish in a run with spin–orbit coupling, so the magnetic order that is given may exist only without it."]}, "run_times": {"this_property": ["r²SCAN single point with band energies, 5 runs (20 atoms, 384 k-points, spin-polarised): from 51 s (bands at 72 k-points) to 3.7 min (bands at 320 k-points) on 16 vCPUs (Intel Xeon), summing to 12 min.", "BoltzTraP2, band interpolation and Boltzmann transport, 3 runs (20 atoms, 12 bands): from 3 s (72 irreducible k-points) to 4 s (408 irreducible k-points) on 4 vCPUs (AMD EPYC), summing to 11 s.", "Together these used 3.3 vCPU-hours."]}}